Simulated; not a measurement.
{"formula": "BaZnSi2", "space_group": "Pnma", "property": "Bader charges", "method": {"name": "r²SCAN, with Bader's analysis of the density", "program": "our DFT code", "known_error": "In our tests on over 100 crystals, our DFT code's and VASP's mean charges of an element differed by 0.01 e in the median, and by about 0.3 e at most, in perchlorates, where our DFT code's match a calculation with all the electrons."}, "notes": ["Sites are numbered by element in the order of the structure's list, and are given only where an element's atoms differ by 0.05 e or more.", "A Bader charge is not an oxidation state: in a salt it's usually smaller, and in an alloy it also counts how the atoms share the space.", "Our own script averages the atoms' charges, and gives any maximum of the density on a bond between two like atoms of a non-metal or metalloid to those atoms.", "Electrons between the atoms, as in an electride, count as an atom's unless the density has a maximum there."], "structure": {"cell": {"a": 14.728, "b": 4.388, "c": 11.161}, "sites": [["Ba", "4c", 0.0538, 0.25, 0.2406], ["Ba", "4c", 0.3003, 0.25, -0.001], ["Zn", "4c", 0.0626, 0.25, 0.9378], ["Zn", "4c", 0.3075, 0.25, 0.2978], ["Si", "4c", 0.0275, 0.25, 0.5333], ["Si", "4c", 0.1146, 0.25, 0.7111], ["Si", "4c", 0.2799, 0.25, 0.7033], ["Si", "4c", 0.3731, 0.25, 0.5163]], "relaxed_in": "r²SCAN", "starting_structure": "a calculated one from the Alexandria database"}, "values": {"mean_charges_e": {"Ba": 1.19, "Zn": 0.1, "Si": -0.64}, "charges_of_unlike_sites_e": {"Si1": -0.62, "Si2": -0.57, "Si3": -0.7, "Si4": -0.69}, "mean_basin_volumes_Å3": {"Ba": 25.7, "Zn": 17.6, "Si": 23.5}}, "ground_state": {"method": "r²SCAN", "program": "our DFT code", "energy_above_hull_meV_per_atom": 59, "magnetic_order": "none"}, "run_times": {"this_property": ["Our DFT code, r²SCAN single point with Bader charges (32 atoms, 144 k-points): 74 s on 16 vCPUs (Intel Xeon)."]}}